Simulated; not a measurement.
{"formula": "Rb3NpF6", "space_group": "C2", "property": "relaxed structure and formation energy", "method": {"name": "r²SCAN", "program": "dft", "known_error": "On compounds of Pa to Cm in our tests, with or without rVV10, it missed over 50 measured formation enthalpies by 0.07 to 0.08 eV per atom and 147 volumes by 2.2% on average."}, "notes": ["A learned potential took the relaxation's first steps, and DFT finished it. No distortion of lower symmetry was looked for, except any that an order of spins or orbitals brings, so the crystal may be unstable against one.", "The values with spin–orbit coupling rest on a further run, with no atom moved and the spins started along c. All the others leave it out. With Pa to Cm we haven't tested the coupling's effect on the formation energy against measurement, and it can differ much between functionals and between programs.", "The hull is built from a list of measured and predicted phases of these elements, in the same method. Most of those were relaxed by a learned potential and then loosely by DFT, which in a few left the potential's cell as it was.", "In our tests the cohesive energies of Th to Cm missed by up to 1 eV per atom.", "A label such as Rb1 counts that element's sites, in the structure's order.", "The formation energy is relative to bcc Rb, α-Np and F₂ molecules.", "A partly filled 5f shell has several states in r²SCAN, and a calculation can end in one that is up to 0.1 eV per atom above the lowest, with another gap and another ranking of the magnetic orders.", "The moments on neptunium are the spins alone, without the orbital moment, which opposes the spin and is usually as large or larger. The real moments on neptunium, and their order, may be quite different, or they may vanish.", "Neptunium has no stable isotope, so this crystal is radioactive.", "With spin–orbit coupling a gap in r²SCAN is usually too narrow, so it needn't be nearer the real one than the gap without.", "r²SCAN can choose the wrong magnetic order, or give one to a crystal that really has none."], "caution": "Some of these results are doubtful; see the notes after them.", "structure": {"cell": {"a": 11.793, "b": 6.805, "c": 6.842, "beta": 126.22}, "sites": [["Rb", "2a", 0, 0, 0], ["Rb", "4c", 0.2522, 0.9775, 0.7269], ["Np", "2b", 0, 0.5052, 0.5], ["F", "4c", 0.0723, 0.2614, 0.3631], ["F", "4c", 0.0773, 0.7165, 0.3362], ["F", "4c", 0.2206, 0.5775, 0.8471]], "relaxed_in": "r²SCAN", "before_relaxation": {"source": "a calculated one from the Alexandria database", "space_group": "C2", "cell": {"a": 11.796, "b": 6.877, "c": 6.889, "beta": 124.66}, "sites": [["Rb", "2a", 0, 0, 0], ["Rb", "4c", 0.2481, 0.9815, 0.7246], ["Np", "2b", 0, 0.5043, 0.5], ["F", "4c", 0.0696, 0.2623, 0.3599], ["F", "4c", 0.0727, 0.7236, 0.3408], ["F", "4c", 0.2164, 0.5477, 0.8401]]}}, "values": {"formation_energy_eV_per_atom": -3.38, "energy_above_hull_meV_per_atom": 53, "cohesive_energy_eV_per_atom": 4.57, "band_gap_eV": 1.12, "gap_is_direct": true, "least_direct_gap_eV": 1.12, "density_g_per_cm3": 4.55, "volume_Å3_per_atom": 22.15, "magnetic_order": "ferromagnetic", "kind_of_order_is_decided_in_this_method": false, "net_moment_μB_per_formula_unit": 4.0, "formation_energy_with_spin_orbit_eV_per_atom": -3.356, "band_gap_with_spin_orbit_eV": 0.84, "dimensions_of_bonding": 3, "is_polar": true, "nearest_neighbours_Å": {"Np–F": 2.3, "Rb–F": 2.71}, "neighbours": {"Rb1": "6 F (2 at 2.71, 2 at 2.75 and 2 at 2.86 Å) [RbF₆ octahedron, angles 83 to 100°]", "Rb2": "6 F at 2.81 to 2.93 Å", "Np": "6 F (2 at 2.30, 2 at 2.31 and 2 at 2.32 Å) [NpF₆ octahedron, angles 81 to 103°]", "F1": "1 Np at 2.30 Å and 3 Rb (1 at 2.75, 1 at 2.86 and 1 at 2.89 Å)", "F2": "1 Np at 2.32 Å and 3 Rb (1 at 2.71, 1 at 2.81 and 1 at 2.84 Å)", "F3": "1 Np at 2.31 Å and 3 Rb (1 at 2.82, 1 at 2.86 and 1 at 2.93 Å)"}, "lowest_mixture_of_other_formulas": [{"formula": "RbNpF4", "space_group": "Pnma", "share_of_atoms": 0.6, "formation_energy_eV_per_atom": -3.808, "structure_is_from": "Alexandria"}, {"formula": "RbF", "space_group": "Fm-3m", "share_of_atoms": 0.4, "formation_energy_eV_per_atom": -2.87, "structure_is_from": "the Materials Project"}], "energy_above_that_mixture_meV_per_atom": 53}, "notes_on_the_results": {"notes": ["The lowest orders that were compared lie within 1 meV per magnetic atom of each other, so in this method the crystal would order only below about 10 K, if at all, unless other pairs of spins couple more strongly.", "Another structure of this formula, one from Alexandria in space group P2_1/c, lies 5 meV per atom below the crystal, which counts as a tie, and has nearly the same volume.", "The magnetic order is undecided, since the lowest states are too close to rank with confidence.", "The band gap is direct, at Γ. Both edges of the gap belong to the majority spin. The valence bands are as high at the zone-boundary point k = (0.5, 0.5, −0.5), to within 0.01 eV. r²SCAN puts the filled 5f levels of neptunium too high and the empty ones too low, so the real gap may be much wider than r²SCAN's, as it was by 1.5 to 2 eV in our tests of three dioxides. Here k is in the reciprocal axes of the conventional cell."]}, "run_times": {"relaxation_and_ground_state": ["The learned potential PET-OMat, first guess at the structure, which DFT may not use (10 atoms): 16 s on 4 vCPUs (Intel Xeon).", "r²SCAN single point, 10 runs (spin-polarised): from 33 s (10 atoms, 3×3×3 k-mesh, light settings) to 2.2 min (20 atoms, 18 k-points, light settings) on 4 vCPUs (Intel Xeon), summing to 10 min.", "r²SCAN single point, 4 runs (spin-polarised): from 38 s (20 atoms, 18 k-points, light settings) to 2.3 min (20 atoms, 98 k-points) on 16 vCPUs (Intel Xeon), summing to 4.5 min.", "r²SCAN relaxation (10 atoms, 96 k-points, spin-polarised, 9 steps): 4.5 min on 16 vCPUs (Intel Xeon).", "r²SCAN single point with band energies, 2 runs (10 atoms, 196 k-points, spin-polarised): 21 s (bands at 36 k-points) and 1.8 min (bands at 70 k-points) on 16 vCPUs.", "r²SCAN single point with band energies (10 atoms, 3×3×3 k-mesh, bands at 13 k-points, spin-polarised): 84 s on 4 vCPUs (Intel Xeon).", "r²SCAN+SOC single point with band energies, 2 runs (10 atoms, 3×3×3 k-mesh): 3.0 min (with a search for the band edges over many further k-points) and 3.7 min (bands at 13 k-points) on 16 vCPUs.", "Together these used 5.5 vCPU-hours."]}}